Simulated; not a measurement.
{"fragment": "cyclo[C(CHCH3)CHCHCHCH]", "formula": "C7H8", "face": "Rh(111)", "about": "Part of a network of reactions for the thermal atomic layer deposition of Rh on itself. The slab was cut from the crystal at rev-vdW-DF2's lattice (a = 3.811 Å), and is 6.6 Å thick, with its lowest 50% of atoms held. In rev-vdW-DF2's tests of this slab with Cl, CO and an adatom, a finer k-mesh than the energies' moved an energy of adsorption by up to 0.01 eV (0.6%), a wider cell (where the site was the same) by 0.04 eV (2.1%), and more held layers by 0.06 eV (3.0%), where the percentages are of those energies' mean size. The clean slab has no moment in rev-vdW-DF2, but r²SCAN+rVV10 has a magnetic state that is 3 meV an atom lower, which isn't used.", "method": "Plane-wave PAW DFT. rev-vdW-DF2 made the structures and vibrations, from starts that learned potentials proposed, and r²SCAN+rVV10, optB88-vdW and RPBE are single points on those structures. optB88-vdW is close kin to rev-vdW-DF2, so their agreement shows little, and RPBE has no dispersion, so it binds large fragments too weakly. A star marks what is adsorbed. Each fragment is alone in its cell on a clean face, where a film that grows is crowded and rough. Energies are electronic, with no zero-point energy unless they say so. The slab is Rh64, with its lowest 32 atoms held, in a cell of 1.01 nm² by 22.5 Å, with a dipole correction. Its k-mesh is 2×2 shifted for structures and 3×3 shifted for energies, which are extrapolated from a Gaussian smearing of 0.2 eV. Each energy had a search for lower electronic states. rev-vdW-DF2's also tested for a magnet, and the other methods have spin only where it found one. Free molecules and solids were relaxed in rev-vdW-DF2 too, in cells and meshes of their own, and each method has one cutoff for them and the slab. Atoms count as bonded within 1.22 times the sum of their covalent radii plus 0.1 Å, and hollows of different stacking aren't told apart. Wavenumbers are with the slab held still, so by the reduced mass the stretch of a bond to one of its atoms is too low, by up to about half where that atom is much the lighter.", "search": "The learned potential PET-MAD relaxed 112 starts, which were made by docking it at random sites. It then tried 96 changes to the lowest. Another learned potential relaxed 144 more starts. DFT relaxed 2 of the proposed structures.", "known_errors": ["Against 9 binding energies of H, O and small molecules on Ru, Rh and Ir, derived from measurements, the mean absolute error was 0.33 eV (29% of the mean size) in rev-vdW-DF2, 0.49 (43%) in r²SCAN+rVV10, 0.33 (29%) in optB88-vdW and 0.29 (25%) in RPBE. In rev-vdW-DF2, all of them were too strong. RPBE's error is mostly that of NH₃ and two alkanes, which it binds too weakly or not at all. In rev-vdW-DF2, 7 differences between them of over 0.2 eV (0.61 on average) were 25% off, and 100% had the right sign. So rev-vdW-DF2 missed our pass mark (0.2 eV and 25%, with differences under 50% off and 85% right in sign). Trends between faces are barely tested. No measured case had a halogen, a precursor or a large ligand, or was on Mo or a compound.", "A random 75 early fragments were searched again, about three times as hard and from another seed. In rev-vdW-DF2 that found a state over 0.1 eV lower (3% of a mean formation energy) in 6 of them, by at most 0.8 eV. The larger ones among them had had about 50 to 65 starts on PET-MAD, where later ones have 112."], "first_starts_that_became_something_else_on_PET-MAD": {"cyclo[C(CHCH3)CCHCHCH]* + H*": 6, "cyclo[C(CHCH3)CHCCHCH]* + H*": 1}, "adsorption_energy_eV": {"reaction": "cyclo[C(CHCH3)CHCHCHCH](g) → cyclo[C(CHCH3)CHCHCHCH]*", "rev-vdW-DF2": -3.64, "r²SCAN+rVV10": -4.16, "optB88-vdW": -3.5, "RPBE": -1.64, "range": "2.52 eV, 78% of their mean size (0.66 eV without RPBE)", "signs": "agree"}, "formation_energy_eV": {"reaction": "7 CH4(g) → cyclo[C(CHCH3)CHCHCHCH]* + 10 H2(g)", "rev-vdW-DF2": 4.64, "r²SCAN+rVV10": 5.18, "optB88-vdW": 4.72, "RPBE": 7.39, "range": "2.75 eV, 50% of their mean size (0.54 eV without RPBE)", "signs": "agree"}, "desorption": {"about": "Whole, by detailed balance with an ideal gas, assuming that every collision sticks with no barrier, on 15 sites a nm². It may react sooner. The adsorbate's atoms vibrate harmonically on a rigid slab, with imaginary modes and those under 50 cm⁻¹ raised to that, which understates the entropy of what is loosely bound.", "°C": [200, 300, 400], "rev-vdW-DF2_zero_point_change_on_adsorbing_eV": -0.0, "free_energy_of_adsorption_at_10_Pa_eV": {"rev-vdW-DF2": [-2.18, -1.87, -1.57], "r²SCAN+rVV10": [-2.7, -2.4, -2.09], "optB88-vdW": [-2.03, -1.73, -1.42], "RPBE": [-0.18, 0.13, 0.43]}, "log10_rate_constant_per_s": {"rev-vdW-DF2": [-19.2, -12.5, -7.9], "r²SCAN+rVV10": [-24.9, -17.2, -11.8], "optB88-vdW": [-17.7, -11.3, -6.8], "RPBE": [2.0, 5.0, 7.1], "range": [26.9, 22.2, 18.9], "range_without_RPBE": [7.2, 5.9, 5.0]}}, "in_rev-vdW-DF2": {"bonded": "C to 1 Rh (×5)", "bonds_to_the_slab_Å": {"C5–Rh(s)": [2.14], "C8–Rh(s)": [2.1], "C10–Rh(s)": [2.23], "C12–Rh(s)": [2.22], "C14–Rh(s)": [2.12]}, "own_bonds_Å": {"C1–C5": 1.51, "C5–C7": 1.45, "C7–C8": 1.47, "C8–C10": 1.48, "C10–C12": 1.43, "C7–C14": 1.46, "C12–C14": 1.48}, "bader_charge_e": -0.17, "bader_charges_e": {"C1": 0.02, "C5": -0.06, "C7": -0.06, "C8": -0.09, "C10": -0.09, "C12": -0.09, "C14": -0.1}, "work_function_eV": {"clean": 5.43, "with_it": 4.36}, "d_band_centre_of_the_bonded_atoms_when_clean_eV": -1.77, "largest_move_of_a_slab_atom_Å": 0.19, "wavenumbers_cm-1": "75 101 109 196 206 251 314 331 381 444 457 586 604 638 751 764 773 810 848 864 873 947 957 967 1010 1033 1044 1148 1189 1253 1284 1312 1345 1350 1391 1408 1425 2870 2919 2974 2991 3048 3067 3085 3096", "poses_and_their_eV_above_it_on_the_structures_mesh": [["C to 1 Rh (×5)", 0.0], ["C to 1 Rh (×6)", 0.22]], "structure_Å": "C1 0.00 0.00 2.95; H2 -0.98 0.49 2.87; H3 0.75 0.69 2.52; H4 0.24 -0.12 4.03; C5 -0.02 -1.34 2.26; H6 -0.85 -1.99 2.58; C7 1.23 -2.07 2.12; C8 1.35 -3.53 2.10; H9 0.60 -4.16 2.58; C10 2.79 -3.86 2.19; H11 3.14 -4.80 2.61; C12 3.53 -2.64 2.20; H13 4.53 -2.53 2.63; C14 2.58 -1.51 2.13; H15 2.81 -0.55 2.59; Rh(s) -0.32 -1.22 0.15; Rh(s) 1.01 -3.61 0.03; Rh(s) 3.72 -3.57 0.19; Rh(s) 2.41 -1.20 0.04"}, "run_times": ["a search for a fragment's poses with the learned potential PET-MAD (79 atoms): 744 s on 16 vCPUs (Intel Xeon).", "relaxations with a learned potential, and not DFT (79 atoms): 23 s on one shared H100.", "rev-vdW-DF2 relaxation of a slab, 3 runs (64 to 79 atoms): 27 to 101 s each on 16 vCPUs (AMD EPYC).", "rev-vdW-DF2 single point on a slab, with a search for lower electronic states, 3 runs (64 to 79 atoms): 21 to 468 s each on 16 vCPUs (AMD EPYC, Intel Xeon).", "r²SCAN+rVV10 single point on a slab, with a search for lower electronic states, 2 runs (64 to 79 atoms): 103 to 117 s each on 16 vCPUs (AMD EPYC).", "optB88-vdW single point on a slab, with a search for lower electronic states, 2 runs (64 to 79 atoms): 43 to 47 s each on 16 vCPUs (AMD EPYC).", "RPBE single point on a slab, with a search for lower electronic states, 2 runs (64 to 79 atoms): 26 to 37 s each on 16 vCPUs (AMD EPYC).", "rev-vdW-DF2 force constants of an adsorbate by finite differences in the DFT code, 3 runs (79 atoms): 351 to 409 s each on 16 vCPUs (AMD EPYC)."]}